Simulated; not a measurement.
{"material": "amorphous Zr₆₉Si₂₅Hf₆ oxide", "nominal_atomic_percent": {"Hf": 2.0, "O": 66.67, "Si": 8.33, "Zr": 23.0}, "how_its_cells_were_made": "The learned potential PET-MAD-S 1.6 cooled 6 melts of about 100 atoms (starting temperature 3900 to 4400 K) at 86 to 96 K/ps, with its pressure corrected to DFT's, to 45% of their starting temperature, and then to 300 K in a few ps. VASP, in r²SCAN+rVV10 without spin, then relaxed each glass's atoms and volume at 0 K. Springs kept the hot anions from pairing. So fast a quench leaves more disorder than a real glass has, and the composition may really crystallise or unmix.", "cell": "Number 4 of 6. One cell's values scatter about the glass's.", "atoms_in_the_cell": {"Hf": 2, "O": 66, "Si": 8, "Zr": 23}, "structure": {"method": "A learned potential's quench, last relaxed in r²SCAN+rVV10 by our DFT code.", "cubic_cell_side_angstrom": 10.646, "positions_angstrom": {"Hf": [[6.28, 9.99, 3.52], [2.79, 6.1, 1.45]], "O": [[2.49, 4.27, 0.45], [7.19, 7.44, 0.54], [2.27, 4.05, 8.52], [8.89, 8.26, 6.34], [8.36, 1.17, 7.11], [0.43, 0.86, 6.53], [7.83, 5.33, 6.0], [0.38, 3.48, 3.67], [9.36, 3.05, 9.38], [1.96, 4.45, 5.75], [2.47, 8.09, 1.18], [5.97, 5.57, 9.17], [5.09, 4.88, 5.22], [10.44, 5.38, 9.57], [4.67, 0.69, 3.8], [4.87, 9.18, 5.2], [3.63, 1.72, 9.3], [2.55, 6.43, 9.96], [2.41, 9.97, 4.88], [10.27, 9.92, 1.76], [10.5, 6.13, 6.99], [8.46, 6.71, 8.79], [9.42, 9.02, 4.12], [8.36, 2.14, 1.04], [9.83, 5.84, 4.1], [4.68, 6.22, 0.75], [2.84, 6.96, 5.71], [5.21, 3.64, 0.24], [0.72, 2.13, 1.22], [1.63, 5.63, 3.11], [10.22, 1.02, 4.28], [7.0, 5.81, 3.29], [4.69, 3.58, 8.02], [7.38, 0.28, 5.08], [2.52, 0.06, 2.25], [10.02, 8.24, 10.19], [9.96, 9.93, 7.88], [5.96, 2.93, 2.67], [6.58, 1.2, 10.16], [3.88, 6.94, 3.19], [3.92, 5.99, 7.69], [10.4, 4.86, 1.52], [1.1, 8.27, 3.32], [3.65, 9.88, 7.52], [2.62, 2.01, 4.23], [5.01, 9.01, 2.3], [6.61, 2.81, 5.79], [2.79, 2.02, 6.77], [1.09, 1.93, 9.39], [1.1, 10.09, 10.24], [7.9, 4.85, 0.49], [9.08, 0.13, 10.3], [6.79, 9.51, 8.93], [5.63, 0.81, 7.07], [10.37, 3.24, 6.97], [3.71, 2.07, 1.67], [6.13, 7.17, 7.04], [9.55, 7.43, 2.05], [7.36, 10.52, 1.86], [3.71, 10.18, 10.43], [6.99, 8.18, 3.77], [3.93, 4.5, 2.61], [4.55, 8.2, 9.03], [8.56, 3.19, 3.54], [1.5, 7.86, 8.11], [7.4, 3.86, 8.15]], "Si": [[10.29, 8.64, 2.82], [7.76, 0.71, 0.55], [6.96, 1.34, 6.3], [3.27, 2.78, 8.1], [4.73, 3.38, 1.77], [0.14, 5.01, 3.12], [3.32, 1.22, 3.03], [10.25, 9.73, 0.14]], "Zr": [[10.12, 1.38, 8.28], [0.97, 2.51, 5.45], [10.04, 7.92, 8.02], [6.91, 3.96, 4.1], [4.08, 5.08, 9.63], [4.31, 7.99, 6.79], [9.13, 6.38, 0.38], [5.13, 10.55, 8.97], [2.98, 8.86, 3.26], [1.87, 5.86, 7.3], [5.98, 5.0, 7.08], [0.65, 3.73, 10.44], [8.34, 6.99, 4.78], [7.22, 3.38, 10.14], [2.63, 8.47, 9.84], [9.44, 10.32, 5.78], [9.84, 2.03, 2.63], [5.91, 7.14, 2.16], [3.72, 0.35, 5.8], [9.25, 4.67, 7.84], [2.35, 1.03, 0.18], [6.6, 7.56, 9.19], [3.3, 5.33, 4.47]]}}, "density": {"method": "The volume that VASP's r²SCAN+rVV10 gave after the learned potential's quench.", "known_error": "It was 4% from the measured density (root mean square) in 45 oxide glasses and dense films.", "g_per_cm3": 5.14}, "thermal_conductivity": {"method": "Calculated by the harmonic theory of Allen and Feldman, in r²SCAN+rVV10 without spin, by our plane-wave PAW DFT code. That relaxed the cell's atoms again at its volume, to 0.003 eV/Å, and found its force constants by perturbation theory, at 500 eV and Γ. They were interpolated to 4×4×4 wavevectors, with the long-ranged forces of the Born charges. A mode's diffusivity sums its couplings to the others by the heat flux, and we gave that sum's delta function a Gaussian's standard deviation of 1.2 meV, which is four spacings of the lower half of the modes. The modes have Bose–Einstein statistics, and the structure is frozen at every temperature. Anharmonicity, the long free paths of sound waves, any electrons' heat and a film's interfaces are left out.", "known_error": "It usually reads low, and it failed its check on films. For about 55 bulk oxide glasses at room temperature, it gave a median 0.8 of the measured value, and 0.65 to 1.1 for eight in ten. About a quarter of those were measured as diffusivities, which we multiplied by our own heat capacities. For 19 oxide and nitride films the median was 0.8 too, but that range was 0.5 to 1.6, and it predicted the changes between one laboratory's films no better than assuming none. In–Zn and In–Ga–Zn oxides read 0.45 to 0.75, and no oxide of Hf or Zr could be checked. Other temperatures are nearly unchecked, and the cold values can be much lower still, as Si₃N₄'s was at 100 K.", "at_300_k_w_per_m_k": 0.912, "along_x_y_and_z_at_300_k_w_per_m_k": [0.876, 0.971, 0.889], "by_temperature_w_per_m_k": {"100 K": 0.43, "150 K": 0.618, "200 K": 0.752, "250 K": 0.845, "300 K": 0.912, "400 K": 0.996, "500 K": 1.04, "600 K": 1.07}}, "dielectric_response": {"method": "Perturbation theory in r²SCAN+rVV10 by our DFT code, on a shifted 2×2×2 mesh, with the ions' part from the harmonic modes at Γ. One soft mode can dominate that part in a cell.", "known_error": "These weren't themselves checked against measurements. In 356 oxide cells both constants were a median 2% above those of a method in VASP, whose static constant erred by about 25% against measured oxides. That one was 1.6 to 1.8 times too high for five of nine films with much La or Zr, and only 0.4 to 0.6 of the four highest measured constants, those of Nb₂O₅, SrTa₂O₆, LaLuO₃ and a bismuth borate.", "electronic_dielectric_constant": 4.17, "static_dielectric_constant": 18.4, "mean_born_charges_e": {"Hf": 4.87, "O": -2.36, "Si": 3.72, "Zr": 5.07}}, "run_times": ["r²SCAN+rVV10 relaxation, perturbation theory with a field and Allen–Feldman sums in our DFT code (99 atoms): 486 s on 16 vCPUs (AMD EPYC)."]}